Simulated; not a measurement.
{"formula": "TlAcGeS4", "space_group": "P2_1/m", "property": "orbital make-up of the electronic states", "method": {"name": "r²SCAN+rVV10, with Löwdin's projections of the states", "program": "our DFT code", "known_error": "In our tests on 61 crystals, our DFT code and VASP agreed within 0.05 eV on a centre and 1 point on a share nine times in ten, but another choice of orbitals often changes a share by 10 to 60% of itself, and typically moves a centre by 0.1 eV, or by 0.3 for an early metal's d and 0.7 for a metal's p."}, "notes": ["Our DFT code projects the states on free atoms' orbitals, made orthogonal by Löwdin's method, and our own script averages over energy, so counts and shares are approximate.", "A shell's centre is the mean energy of the middle 80% of its filled states, over all its element's atoms, and its marks are the means around their 10% and 90% points. Its count includes its share of the bonds, so a formally empty shell has one too.", "Energies are from the valence-band top, and states are counted down to −12 eV, or −17 for Tl 6s, Tl 6p, Ac 6d, Ge 4s, Ge 4p and S 3p. A shell may have gaps between its marks, so its centre is a mean and needn't be a level. Weight in a distant band can pull a mark far out, and the centre too.", "The shares of the highest filled and the lowest empty state are means over any states that are degenerate with them. Those within 0.3 eV can differ, since a flatter band nearby can outweigh that state.", "The rest of the states lies in shells that aren't named, such as most elements' outer s, or in no orbital, as between the atoms. Most metals' empty p shells aren't projected on, so their neighbours' counts and shares take in part of that weight.", "The d shell of Ac is wide enough to take in part of the neighbours' states, so its weight in the filled states can be too high.", "The f shell of Ac is empty in the free atom, so its count is mixed in from other states, and its weight in the filled states depends much on the projection.", "These states are calculated without spin–orbit coupling, which would split Tl 6p.", "The remaining notes are on the crystal's structure and ground state.", "The gap in r²SCAN+rVV10 is typically 20 to 30% too narrow, by our tests."], "values": {"filled_shells": {"Tl 6s": {"electrons_per_atom": 1.9, "centre_eV": -3.63, "lower_mark_eV": -5.0, "upper_mark_eV": -0.6}, "Tl 6p": {"electrons_per_atom": 0.8, "centre_eV": null, "lower_mark_eV": null, "upper_mark_eV": -0.9}, "Ac 6d": {"electrons_per_atom": 1.7, "centre_eV": null, "lower_mark_eV": null, "upper_mark_eV": -0.9}, "Ac 5f": {"electrons_per_atom": 0.5, "centre_eV": -3.01, "lower_mark_eV": -11.1, "upper_mark_eV": -0.5}, "Ge 4s": {"electrons_per_atom": 1.1, "centre_eV": -9.64, "lower_mark_eV": -14.3, "upper_mark_eV": -6.3}, "Ge 4p": {"electrons_per_atom": 2.2, "centre_eV": null, "lower_mark_eV": null, "upper_mark_eV": -2.6}, "S 3p": {"electrons_per_atom": 4.6, "centre_eV": -1.79, "lower_mark_eV": -4.6, "upper_mark_eV": -0.5}}, "shares_within_0.3_eV_of_the_valence_band_top_percent": {"S 3p": 83, "Tl 6s": 9, "Ac 5f": 2, "Ac 6d": 2, "Tl 6p": 1, "Ge 4p": 1, "the rest": 3}, "shares_within_0.3_eV_of_the_conduction_band_bottom_percent": {"Ge 4s": 24, "S 3p": 22, "Tl 6p": 21, "Ac 6d": 20, "Ac 5f": 2, "Ge 4p": 1, "the rest": 9}, "shares_of_the_highest_filled_state_percent": {"S 3p": 93, "Ac 6d": 2, "Ac 5f": 1, "Ge 4p": 1, "the rest": 3}, "shares_of_the_lowest_empty_state_percent": {"Ac 6d": 27, "Ge 4s": 24, "S 3p": 23, "Tl 6p": 16, "Ac 5f": 1, "the rest": 8}}, "structure": {"cell": {"a": 6.828, "b": 6.67, "c": 8.609, "beta": 107.24}, "sites": [["Tl", "2e", 0.2291, 0.25, 0.4321], ["Ac", "2e", 0.2598, 0.25, 0.942], ["Ge", "2e", 0.7079, 0.25, 0.8], ["S", "2e", 0.8868, 0.25, 0.0649], ["S", "2e", 0.9036, 0.25, 0.6403], ["S", "4f", 0.5032, 0.0083, 0.2383]], "relaxed_in": "r²SCAN+rVV10", "starting_structure": "a calculated one from the Alexandria database"}, "ground_state": {"method": "r²SCAN+rVV10", "program": "our DFT code", "energy_above_hull_meV_per_atom": 0, "magnetic_order": "none"}, "notes_on_the_results": {"notes": ["Part of Tl 6p lies far down, among the s bands, which pull its lower mark down to −12.9 eV, and can pull its centre too, which comes out at −3.90 eV, so neither is given as a value.", "Part of Ac 6d lies far down, among the s bands, which pull its lower mark down to −12.2 eV, and can pull its centre too, which comes out at −3.75 eV, so neither is given as a value.", "Part of Ge 4p lies far down, among the s bands, which pull its lower mark down to −12.2 eV, and can pull its centre too, which comes out at −6.03 eV, so neither is given as a value."]}, "run_times": {"this_property": ["Our DFT code, r²SCAN+rVV10 single point with density of states (14 atoms, 48 k-points, 567-point k-mesh for the density of states): 44 s on 16 vCPUs (AMD EPYC)."]}}